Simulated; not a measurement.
{"formula": "Ba3GdIrO6", "space_group": "R-3c", "property": "Mössbauer parameters", "of": {"nucleus": "155Gd"}, "method": {"name": "r²SCAN", "program": "dft", "known_error": "In our tests its isomer shifts missed 17 measured ones by 0.02 mm/s on average, of a range of 0.7."}, "notes": ["The parameters are for atoms at rest. Velocities are for the γ ray of 86.5 keV. The coupling is eQVzz, for the ground level's tabulated quadrupole moment Q of +1270 mb (Stone, IAEA, INDC(NDS)-0833, 2021).", "The isomer shift is against a source in SmPd₃, from the density at the nucleus by a straight line that is fitted to the measured shifts of 17 sites. Thirteen of those sites are in closely related silicides, and none is in an oxide. In our tests on three metals, Vzz was 0.4 to 1.6 times the measured one.", "Spin–orbit coupling is left out, which can move the gradients at and beside Gd and Ir. In our tests it moved some heavy elements' by next to nothing, and Bi's in Bi₂Se₃ by over half.", "The gradients are those of the magnetic state, whose order, uneven filling of the orbitals or slight distortion can give a site a gradient or an asymmetry that the structure's symmetry forbids.", "The remaining notes are on the crystal's structure and ground state.", "The gap in r²SCAN is typically 20 to 30% too narrow, by our tests.", "With spin–orbit coupling a gap in r²SCAN is usually too narrow, so it needn't be nearer the real one than the gap without.", "r²SCAN can choose the wrong magnetic order, or give one to a crystal that really has none."], "caution": "The crystal's structure or ground state is in some doubt; see the notes after the results.", "structure": {"cell": {"a": 10.309, "c": 11.707}, "sites": [["Ba", "18e", 0.3675, 0, 0.25], ["Gd", "6a", 0, 0, 0.25], ["Ir", "6b", 0, 0, 0], ["O", "36f", 0.0185, 0.1698, 0.3877]], "relaxed_in": "r²SCAN", "starting_structure": "a guess, made by putting other elements into another crystal's structure, and relaxing or resizing it with learned potentials"}, "values": {"sites": {"Gd": {"isomer_shift_mm_per_s": 0.46, "quadrupole_coupling_mm_per_s": -16.13, "Vzz_1e21_V_per_m2": -36.6, "asymmetry": 0, "Vzz_axis": "along c"}}}, "ground_state": {"method": "r²SCAN", "program": "dft", "energy_above_hull_meV_per_atom": 0, "magnetic_order": "antiferromagnetic", "kind_of_order_is_decided_in_this_method": false}, "notes_on_the_results": {"notes": ["No hyperfine field is given, since in our tests at Eu and Gd its contact part was 3 to 8 times the whole measured field.", "The remaining notes are on the crystal's structure and ground state.", "The magnetic order is undecided, since the lowest states are too close to rank with confidence.", "The gap depends on the order: in r²SCAN and on the same k-points, another state, with a net moment of 7.0 μB per formula unit, has a gap that is 0.09 eV narrower."]}, "run_times": {"this_property": ["r²SCAN single point with electric field gradients (22 atoms, 112 k-points, spin-polarised): 63 s on 16 vCPUs (Intel Xeon)."]}}